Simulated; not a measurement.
{"formula": "K3Mg2HgF9", "space_group": "P-3m1", "property": "refractive index and optical absorption", "method": {"name": "r²SCAN by independent particles, moved to HSE06's gap, without excitons, local fields, phonons or spin–orbit coupling", "program": "dft", "known_error": "In our tests on 54 crystals with direct gaps over 1.2 eV, it missed the refractive index measured below the gap by 3% on average, while Abbe numbers were about a quarter too high, and absorption near the edge was often only half the measured."}, "notes": ["If p, d or f levels of Hg form a band edge, spin–orbit coupling mixes them, which can brighten a weak or forbidden transition, though not one that parity forbids, and can shrink the spread between polarisations.", "The onsets rest on HSE06's gap, which is too narrow in such halides, and leave out excitons, which lower a real edge and so take back part of that error. In our tests on five, that gap lay from 1.5 eV under the measured edge of absorption to 0.3 above it.", "The remaining notes are on the crystal's structure and ground state.", "The gap of a halide in r²SCAN is typically 25 to 35% too narrow, by our tests.", "With spin–orbit coupling a gap in r²SCAN is usually too narrow, so it needn't be nearer the real one than the gap without."], "caution": "Some of these results are doubtful; see the notes after them.", "structure": {"cell": {"a": 5.825, "c": 7.298}, "sites": [["K", "1a", 0, 0, 0], ["K", "2d", "1/3", "2/3", 0.3284], ["Mg", "2d", "1/3", "2/3", 0.8518], ["Hg", "1b", 0, 0, 0.5], ["F", "3e", 0.5, 0, 0], ["F", "6i", 0.1767, 0.8233, 0.6906]], "relaxed_in": "r²SCAN", "starting_structure": "a calculated one from the Alexandria database"}, "values": {"refractive_index_at_long_wavelengths": 1.46, "electronic_permittivity": 2.14, "refractive_index_at_589_nm": 1.47, "birefringence_at_long_wavelengths": 0.006, "birefringence_at_589_nm": 0.006, "abbe_number": 78, "onset_of_direct_absorption_at_1_per_μm_eV": 6.48, "onset_above_band_gap_eV": 0.93, "onset_of_direct_absorption_at_10_per_μm_eV": 6.97, "direct_absorption_at_589_nm_per_μm": 0, "efficiency_of_an_ideal_solar_cell_0.5_μm_thick_by_direct_absorption_percent": 0.0}, "ground_state": {"method": "r²SCAN", "program": "dft", "energy_above_hull_meV_per_atom": 24, "magnetic_order": "none"}, "notes_on_the_results": {"notes": ["Every transition is moved up by 1.39 eV, which makes the least direct gap 5.62 eV, as in HSE06. The band gap in HSE06 is 5.55 eV, and without phonons nothing is absorbed between the two.", "The transition across r²SCAN's least direct gap, at Γ, is forbidden or nearly so: its Kane energy 2|p|²/m is under 0.01 eV. The first transition at that point whose mean Kane energy is 1 eV or more lies 1.25 eV higher.", "Direct absorption that is under 1 per μm, but can still matter in a thick piece, begins at the least direct gap of 5.62 eV.", "Some polarisation reaches 1 per μm at 6.41 eV, and at 6.87 eV all of them do, a spread of 0.46 eV. By axis, it is first reached at 6.41 eV across c and 6.87 eV along c.", "Up to 13 eV, the mean ε₂, smoothed by 0.1 eV, has peaks of 0.93 at 7.6 eV, 1.0 at 9.0 eV, 0.60 at 10.0 eV and 1.1 at 11.1 eV.", "Spin–orbit coupling, which is left out, narrows the least direct gap by 0.13 eV, and may move the onsets by as much."]}, "run_times": {"this_property": ["HSE06 single point with band energies (15 atoms, 36 k-points, bands at 3 k-points): 10 s on 16 vCPUs (AMD EPYC).", "r²SCAN single point with independent-particle optics (15 atoms, 100 k-points, 111 bands, k·p interpolation between the k-points): 43 s on 4 vCPUs (Intel Xeon).", "r²SCAN single point with independent-particle optics (15 atoms, 100 k-points, 1 k-point for the optics, 27 empty bands): 18 s on 4 vCPUs (Intel Xeon).", "Together these used 6.7 vCPU-minutes."]}}